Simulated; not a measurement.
{"formula": "YPd6As4", "space_group": "P-6m2", "property": "electric field gradients and quadrupole couplings", "method": {"name": "r²SCAN", "program": "dft", "known_error": "In our tests on 74 crystals, 83 quadrupole couplings of various elements lay typically 10% from the measured ones, and within 25% four times in five, though small ones can be far off."}, "notes": ["The gradients are for atoms at rest. Vzz is the tensor's principal value of largest size. A coupling is the size of eQVzz/h, for the isotope's tabulated quadrupole moment Q (Stone, IAEA, INDC(NDS)-0833, 2021). A site's number counts its element's sites in the structure's order."], "caution": "Some of these results are doubtful; see the notes after them.", "structure": {"cell": {"a": 7.381, "c": 3.947}, "sites": [["Y", "1a", 0, 0, 0], ["Pd", "3j", 0.5361, 0.4639, 0], ["Pd", "3k", 0.1961, 0.8039, 0.5], ["As", "1c", "1/3", "2/3", 0], ["As", "3k", 0.8144, 0.1856, 0.5]], "relaxed_in": "r²SCAN", "starting_structure": "a calculated one from the Alexandria database"}, "values": {"sites": {"Y": {"Vzz_1e21_V_per_m2": -3.73, "asymmetry": 0.0}, "Pd1": {"Vzz_1e21_V_per_m2": null}, "Pd2": {"Vzz_1e21_V_per_m2": null}, "As1": {"Vzz_1e21_V_per_m2": -1.92, "asymmetry": 0.0, "Vzz_axis": "along c", "isotope": "75As", "quadrupole_coupling_size_MHz": 14.4, "highest_NQR_line_MHz": 7.21}, "As2": {"Vzz_1e21_V_per_m2": 0.82, "asymmetry": 0.98, "isotope": "75As", "quadrupole_coupling_size_MHz": 6.16, "highest_NQR_line_MHz": 3.54}}}, "ground_state": {"method": "r²SCAN", "program": "dft", "energy_above_hull_meV_per_atom": 42, "magnetic_order": "none"}, "notes_on_the_results": {"notes": ["In 10²¹ V/m², Vzz comes out as +3.51 (asymmetry 0.62) at Pd1 and +1.63 (asymmetry 0.92) at Pd2. That isn't given as a value, since it's what is left of large parts that cancel, on which our codes have disagreed.", "At As2, a coarser mesh of k-points changes the gradient by 7%.", "By Löwdin's projections, As1's p orbital along the axis of Vzz holds 1.26 electrons, and the two across it 1.21 each on average; As2's p orbital along the axis of Vzz holds 1.18 electrons, and the two across it 1.21 each on average. These counts move charge from anions to cations, so they compare only between sites with like neighbours, and to about 0.03 electron. In our tests an imbalance of under 0.2 electron followed the gradient poorly.", "At Y, a coarser mesh of k-points may change the gradient by up to a quarter, or by 0.04 × 10²¹ V/m² where it is small.", "Where the asymmetry is near 1, Vzz's sign and axis say little."]}, "run_times": {"this_property": ["r²SCAN single point with electric field gradients (11 atoms, 1,296 k-points): 13 s on 16 vCPUs (AMD EPYC).", "r²SCAN single point with electric field gradients (11 atoms, 637 k-points): 30 s on 4 vCPUs (Intel Xeon).", "r²SCAN single point (11 atoms, 637 k-points): 25 s on 4 vCPUs (AMD EPYC).", "Together these used 7.1 vCPU-minutes."]}}